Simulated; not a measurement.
{"property": "hyperfine couplings of a paramagnetic defect, as ESR and ENDOR would see them", "host": "Hf₀.₅Zr₀.₅O₂ in hafnia's polar orthorhombic form, with Hf and Zr in alternate (001) planes", "formula": "HfZrO4", "defect": "Mg on a site of Hf next to a vacancy of O", "symbol": "Mg_Hf–v_O", "charge": -1, "spin_S": "1/2", "lies_on": "site 2 of O's 4 kinds (2 Hf and 1 Zr at a mean 2.11 Å in the crystal)", "method": "Every coupling is calculated by DFT, and not measured, in the plane-wave PAW program VASP 6.6.1 (a patched build), with the tensors as in Szász, Hornos, Marsman and Gali (Phys. Rev. B 88, 075202). Each is under its method's name: the screened hybrid HSE06; DD-PBE0, an unscreened hybrid with a share of 1/ε∞ = 0.205 of exact exchange (with ε∞ from r²SCAN in our DFT code); the meta-GGA r²SCAN; or the GGA PBEsol. With less exact exchange a trapped carrier tends to spread further. The cell has 144 sites, on r²SCAN's lattice from our DFT code, with the Γ point alone, a cutoff of 405 eV and the PAW files Hf_sv, Mg_pv, O and Zr_sv_GW. The starting structure and the spin came from an earlier search over sites, shapes and spins, in r²SCAN and HSE06 in our DFT code. HSE06 relaxed it at that spin, aiming at forces under 0.05 eV/Å. Each method was then made self-consistent at that one structure and spin, from HSE06's orbitals. The contact term includes VASP's perturbative term for the core's polarisation at O, which VASP finds with a GGA's potential in every method. It leaves out the frozen core's polarisation at Hf, Mg and Zr. No quadrupole coupling is given for Hf, as the field gradient there depends too much on the PAW file or on spin–orbit coupling. The calculation is scalar-relativistic, with no spin–orbit coupling, and so has no g shift and no orbital term. It has no vibrations either. Nuclear spins, moments and abundances are from EasySpin's table, after Stone (IAEA INDC(NDS)-0658 and 0650).", "lab_check": "For nuclei other than transition-metal guests' own, the method passed its check against 73 measured couplings of 45 centres: HSE06's median error in a coupling's size was 7%, with 65 within 30%. DD-PBE0's was 7%, r²SCAN's 10% and PBEsol's 19%. HSE06's median error in 16 measured quadrupole couplings' sizes was 8%, and 58 of 71 centres had the point group of their source's model. Signs weren't checked, and many of the measured values were read from abstracts or from others' tables. Another 8 measured centres have no finished calculation.", "known_error": "In tests in HSE06 on a few centres, the largest coupling of the atom with the most spin changed by up to 7% in a cell twice as large (5 centres, in SiC, AlN, Si₃N₄ and HfO₂), by up to 3% with a higher cutoff and finer grids (9 centres), and by under 1% when relaxed further (10). In the first two of those tests, weaker couplings changed by up to 11% and 6%. All of those were at the Γ point. For five more centres in smaller cells of InGaZnO₄, In₂O₃ and ZnO, three of them at a mean-value point, the higher cutoff and finer grids changed none by over 4%. In narrower gaps the spin reaches further, and the errors are larger: for Se⁺ in Si, in PBEsol, 512 sites on a mesh changed the nearest Si's coupling by about 20%, and a weaker one by over a factor of two. Each PAW file was tested on a few small radicals or free ions, against all-electron X2C in PySCF in the same functional, with the coupling's operator by our own code. Each isotope below has VASP's error in a for the worst test with s-like spin, and for the worst with pure p or d spin, whose a comes from polarisation alone, where there was such a test. Those errors are percentages of the all-electron HSE06 value, and a positive one lies on the side away from zero. With p or d spin, much of r²SCAN's and PBEsol's difference from HSE06 in a is this error in the core's treatment, so b and the atoms' spins compare the functionals more fairly. The field gradients weren't tested in that way. Quadrupole couplings of B, Zn, Ga, Ge and In may be somewhat off. Searching 61 defects again, with three times the random moves, found a lower state at 7 of their 183 stable charges (4%).", "definitions": "Couplings are for H = S·A·I, with the state's whole spin S, and include the sign of the isotope's magnetic moment. The isotropic part a is the contact term. The axial part b is half of the dipolar principal value of largest size, so an axial tensor has a + 2b along its axis and a − b across it. At g = 2, 28.0 MHz splits a line by 1 mT. Vzz is the electric field gradient's principal value of largest size, and η is |Vxx − Vyy|/|Vzz|. In the methods other than HSE06, b and Vzz are from the principal values whose axes lie nearest to HSE06's. An atom's spin is the net spin, in electrons, of all the space that is nearer to it than to any other atom, so a vacancy's is shared among its neighbours. The parts by angular momentum are those within its PAW sphere, which misses much of a diffuse orbital and can take in some of a neighbour's. Places are in Å from the defect's middle. They and the axes are in the Cartesian frame of the primitive cell below. A small v is a vacancy.", "notes": ["A small a of Zr is rough, and wasn't used in finding the point group. The couplings were calculated with VASP's fine grid doubled. "], "structure_in_HSE06": {"in_words": "One Mg lies on a 7-fold site of Hf, with 6 O at 2.09 to 2.50 Å. A 3-fold site of O is empty, 2.23 Å from the Mg.", "atoms_as_element_x_y_z_spin": ["Mg 0.51 -0.89 0.43 0.11", "O -1.01 -1.81 1.54 0.00", "O 1.67 -2.20 1.60 0.00", "O 0.93 0.21 2.19 0.01", "O 2.02 0.28 -0.49 0.04", "O 1.49 -2.23 -0.99 0.00", "Zr 0.08 1.93 -2.33 0.29", "Hf -2.33 1.95 0.33 0.18", "O -1.23 3.14 -0.98 0.07", "O -1.26 -1.85 -1.05 0.03", "O -3.08 0.24 -0.44 0.04", "O -1.72 0.90 2.04 0.03", "O -1.70 0.92 -2.98 0.03", "O 1.39 2.91 -0.99 0.02"]}, "spin_on_all_atoms_by_element": {"HSE06": {"Hf": 0.19, "Mg": 0.11, "O": 0.36, "Zr": 0.34}, "DD-PBE0": {"Hf": 0.19, "Mg": 0.11, "O": 0.36, "Zr": 0.33}, "r²SCAN": {"Hf": 0.2, "Mg": 0.11, "O": 0.36, "Zr": 0.34}, "PBEsol": {"Hf": 0.19, "Mg": 0.11, "O": 0.36, "Zr": 0.34}}, "isotopes": {"²⁵Mg": {"I": "5/2", "γ/2π_MHz/T": -2.608, "Q_barn": 0.199, "natural_abundance_percent": 10.0, "tests_on_radicals": {"with s-like spin": {"all_electron_a_in_HSE06_MHz": -177, "VASP's_error_percent": {"HSE06": 0, "r²SCAN": -6, "PBEsol": 0}}, "VASP's_error_in_b_in_HSE06_percent": 1}}, "⁹¹Zr": {"I": "5/2", "γ/2π_MHz/T": -3.975, "Q_barn": -0.176, "natural_abundance_percent": 11.22, "tests_on_radicals": {"with pure d spin": {"all_electron_a_in_HSE06_MHz": 241, "VASP's_error_percent": {"HSE06": 16, "r²SCAN": 58}}, "with s-like spin": {"all_electron_a_in_HSE06_MHz": -255, "VASP's_error_percent": {"HSE06": -12, "r²SCAN": -9, "PBEsol": -10}}, "VASP's_error_in_b_in_HSE06_percent": 0}}, "¹⁷⁷Hf": {"I": "7/2", "γ/2π_MHz/T": 1.728, "Q_barn": 3.37, "natural_abundance_percent": 18.6, "tests_on_radicals": {"with pure d spin": "none", "with s-like spin": {"all_electron_a_in_HSE06_MHz": 511, "VASP's_error_percent": {"HSE06": 10, "r²SCAN": 10, "PBEsol": 12}}, "VASP's_error_in_b_in_HSE06_percent": -7}}, "¹⁷O": {"I": "5/2", "γ/2π_MHz/T": -5.774, "Q_barn": -0.0256, "natural_abundance_percent": 0.038, "tests_on_radicals": {"with s-like spin": {"all_electron_a_in_HSE06_MHz": -275, "VASP's_error_percent": {"HSE06": 3, "r²SCAN": 15, "PBEsol": 6}}, "with pure p spin": {"all_electron_a_in_HSE06_MHz": -58.8, "VASP's_error_percent": {"HSE06": 5, "r²SCAN": 69, "PBEsol": 19}}, "VASP's_error_in_b_in_HSE06_percent": 2}}}, "about_the_shells": "No symmetry was imposed on the runs. The approximate point group has those of the crystal's operations that keep the nearby atoms within 0.07 Å (0.2 Å in a flexible network, if its bonds match), and the main spins and their couplings within 15%, in HSE06 or on a mesh if one was run. Spins and tensors are averaged over it, since the supercell and its k-point often have less symmetry than the defect. Where they split like nuclei by more than that, the group found is too low. A shell is the nuclei of one element that lie about as far from the defect's middle and whose principal values match within about 5% of the largest, by symmetry or by chance. Its values are their mean, and its place, neighbours and axis are those of one of them. Only the defect's own atoms, those with the most spin and the most strongly coupled are given, and none that lies nearly as close to the defect's image in the next cell. The values are for one frozen structure, whose spin can be gathered on fewer atoms than ESR finds. A real centre that hops or tunnels between like distortions shows their average, and one on another of the host's sites may differ.", "approximate_point_group": "C1", "shells": [{"nucleus": "²⁵Mg", "count": 1, "role": "the defect's own", "place_Å": "0.51 -0.89 0.43", "from_the_nearest_atom_with_the_most_spin_Å": 3.97, "neighbours": "5 O at 2.09 to 2.19 Å", "spin_on_each_atom": {"HSE06": 0.112, "DD-PBE0": 0.113, "r²SCAN": 0.106, "PBEsol": 0.108}, "spin_in_its_sphere_in_HSE06": {"s": 0.005, "p": 0.004, "d": 0.001}, "isotropic_a_MHz": {"HSE06": -10.9, "DD-PBE0": -11.1, "r²SCAN": -9.96, "PBEsol": -12.8}, "axial_b_MHz": {"HSE06": -0.78, "DD-PBE0": -0.79, "r²SCAN": -0.79, "PBEsol": -0.76}, "principal_values_in_HSE06_MHz": [-12.4, -10.1, -10.1], "axis_of_b_in_HSE06": "-0.57 0.70 -0.43", "quadrupole_coupling_eQVzz/h_MHz": {"HSE06": -7.55, "DD-PBE0": -7.5, "r²SCAN": -7.5, "PBEsol": -7.09}, "η_in_HSE06": 0.8}, {"nucleus": "⁹¹Zr", "count": 1, "role": "the one with the most spin in HSE06", "place_Å": "0.08 1.93 -2.33", "neighbours": "6 O at 2.02 to 2.23 Å", "spin_on_each_atom": {"HSE06": 0.294, "DD-PBE0": 0.291, "r²SCAN": 0.292, "PBEsol": 0.27}, "spin_in_its_sphere_in_HSE06": {"s": 0.029, "p": 0.006, "d": 0.124, "f": 0.001}, "isotropic_a_MHz": {"HSE06": -93.0, "DD-PBE0": -88.3, "r²SCAN": -88.3, "PBEsol": -90.1}, "axial_b_MHz": {"HSE06": -12.0, "DD-PBE0": -12.0, "r²SCAN": -11.2, "PBEsol": -11.6}, "principal_values_in_HSE06_MHz": [-117, -84.3, -77.8], "axis_of_b_in_HSE06": "-0.16 -0.65 0.74", "quadrupole_coupling_eQVzz/h_MHz": {"HSE06": -59.2, "DD-PBE0": -59.2, "r²SCAN": -59.5, "PBEsol": -59.4}, "η_in_HSE06": 0.28}, {"nucleus": "¹⁷⁷Hf", "count": 1, "place_Å": "-2.33 1.95 0.33", "from_the_nearest_atom_with_the_most_spin_Å": 3.58, "neighbours": "6 O at 2.01 to 2.23 Å", "spin_on_each_atom": {"HSE06": 0.181, "DD-PBE0": 0.179, "r²SCAN": 0.181, "PBEsol": 0.173}, "spin_in_its_sphere_in_HSE06": {"s": 0.003, "p": 0.006, "d": 0.067}, "isotropic_a_MHz": {"HSE06": 81.0, "DD-PBE0": 80.9, "r²SCAN": 82.2, "PBEsol": 82.5}, "axial_b_MHz": {"HSE06": 9.36, "DD-PBE0": 9.45, "r²SCAN": 9.1, "PBEsol": 9.39}, "principal_values_in_HSE06_MHz": [99.7, 73.1, 70.2], "axis_of_b_in_HSE06": "0.77 -0.54 -0.35"}, {"nucleus": "¹⁷O", "count": 1, "place_Å": "2.02 0.28 -0.49", "from_the_nearest_atom_with_the_most_spin_Å": 3.14, "neighbours": "1 Hf at 2.01 Å, 1 Zr at 2.10 Å and 1 Mg at 2.12 Å", "spin_on_each_atom": {"HSE06": 0.041, "DD-PBE0": 0.041, "r²SCAN": 0.041, "PBEsol": 0.038}, "spin_in_its_sphere_in_HSE06": {"s": 0.003, "p": 0.014}, "isotropic_a_MHz": {"HSE06": -22.2, "DD-PBE0": -22.0, "r²SCAN": -23.4, "PBEsol": -20.0}, "core's_part_of_a_in_HSE06_MHz": 2.05, "axial_b_MHz": {"HSE06": -2.97, "DD-PBE0": -2.98, "r²SCAN": -3.36, "PBEsol": -2.59}, "principal_values_in_HSE06_MHz": [-28.1, -19.3, -19.1], "axis_of_b_in_HSE06": "0.98 -0.20 0.06", "quadrupole_coupling_eQVzz/h_MHz": {"HSE06": 0.89, "DD-PBE0": 0.85, "r²SCAN": 0.8, "PBEsol": 0.72}, "η_in_HSE06": 0.88}, {"nucleus": "¹⁷O", "count": 1, "place_Å": "-1.23 3.14 -0.98", "from_the_nearest_atom_with_the_most_spin_Å": 2.23, "neighbours": "2 Hf at 2.09 to 2.33 Å and 2 Zr at 2.16 to 2.23 Å", "spin_on_each_atom": {"HSE06": 0.072, "DD-PBE0": 0.071, "r²SCAN": 0.07, "PBEsol": 0.066}, "spin_in_its_sphere_in_HSE06": {"s": 0.002, "p": 0.015}, "isotropic_a_MHz": {"HSE06": -13.7, "DD-PBE0": -13.4, "r²SCAN": -16.4, "PBEsol": -10.7}, "core's_part_of_a_in_HSE06_MHz": 2.6, "axial_b_MHz": {"HSE06": -4.29, "DD-PBE0": -4.28, "r²SCAN": -4.57, "PBEsol": -3.85}, "principal_values_in_HSE06_MHz": [-22.3, -9.5, -9.3], "axis_of_b_in_HSE06": "-0.50 0.78 -0.38", "quadrupole_coupling_eQVzz/h_MHz": {"HSE06": -1.05, "DD-PBE0": -1.06, "r²SCAN": -1.13, "PBEsol": -1.05}, "η_in_HSE06": 0.88}, {"nucleus": "¹⁷O", "count": 1, "place_Å": "-1.26 -1.85 -1.05", "from_the_nearest_atom_with_the_most_spin_Å": 4.21, "neighbours": "1 Hf at 2.07 Å and 2 Zr at 2.07 to 2.17 Å", "spin_on_each_atom": {"HSE06": 0.028, "DD-PBE0": 0.028, "r²SCAN": 0.028, "PBEsol": 0.028}, "spin_in_its_sphere_in_HSE06": {"s": 0.002, "p": 0.008}, "isotropic_a_MHz": {"HSE06": -13.3, "DD-PBE0": -13.3, "r²SCAN": -14.7, "PBEsol": -13.0}, "core's_part_of_a_in_HSE06_MHz": 1.19, "axial_b_MHz": {"HSE06": -1.81, "DD-PBE0": -1.82, "r²SCAN": -2.12, "PBEsol": -1.58}, "principal_values_in_HSE06_MHz": [-16.9, -11.5, -11.4], "axis_of_b_in_HSE06": "0.52 0.85 0.10", "quadrupole_coupling_eQVzz/h_MHz": {"HSE06": -1.18, "DD-PBE0": -1.2, "r²SCAN": -1.31, "PBEsol": -1.23}, "η_in_HSE06": 0.65}, {"nucleus": "⁹¹Zr", "count": 1, "place_Å": "-2.58 4.27 -2.24", "from_the_nearest_atom_with_the_most_spin_Å": 3.54, "neighbours": "7 O at 2.04 to 2.28 Å", "spin_on_each_atom": {"HSE06": 0.008, "DD-PBE0": 0.008, "r²SCAN": 0.009, "PBEsol": 0.011}, "spin_in_its_sphere_in_HSE06": {"s": 0.002, "d": 0.005}, "isotropic_a_MHz": {"HSE06": -13.4, "DD-PBE0": -13.3, "r²SCAN": -11.9, "PBEsol": -13.9}, "axial_b_MHz": {"HSE06": -0.61, "DD-PBE0": -0.62, "r²SCAN": -0.61, "PBEsol": -0.61}, "principal_values_in_HSE06_MHz": [-14.6, -13.3, -12.3], "quadrupole_coupling_eQVzz/h_MHz": {"HSE06": 22.7, "DD-PBE0": 22.7, "r²SCAN": 22.5, "PBEsol": 22.6}, "η_in_HSE06": 0.23}, {"nucleus": "¹⁷O", "count": 1, "place_Å": "1.66 2.92 -3.55", "from_the_nearest_atom_with_the_most_spin_Å": 2.23, "neighbours": "2 Hf at 2.12 to 2.24 Å and 2 Zr at 2.15 to 2.23 Å", "spin_on_each_atom": {"HSE06": 0.01, "DD-PBE0": 0.01, "r²SCAN": 0.011, "PBEsol": 0.011}, "spin_in_its_sphere_in_HSE06": {"s": 0.001, "p": 0.005}, "isotropic_a_MHz": {"HSE06": -11.2, "DD-PBE0": -11.1, "r²SCAN": -11.8, "PBEsol": -10.8}, "core's_part_of_a_in_HSE06_MHz": 0.66, "axial_b_MHz": {"HSE06": -1.24, "DD-PBE0": -1.26, "r²SCAN": -1.34, "PBEsol": -1.25}, "principal_values_in_HSE06_MHz": [-13.7, -9.98, -9.9], "axis_of_b_in_HSE06": "0.93 0.31 -0.19", "quadrupole_coupling_eQVzz/h_MHz": {"HSE06": -1.32, "DD-PBE0": -1.32, "r²SCAN": -1.34, "PBEsol": -1.33}, "η_in_HSE06": 0.16}], "agreement_between_methods": {"about": "Each is against HSE06. The overlap is 1 − Σ|s − s′|/Σ(|s| + |s′|) over all atoms, and is 1 where their spins are the same. The counts and the mean are over the shells above that have a principal value of 5 MHz or more in HSE06, and the mean is of the changes' sizes, in the principal value whose axis lies nearest to that of HSE06's largest. DD-PBE0 has nearly HSE06's share of exact exchange in this host, so their agreement is little test.", "DD-PBE0": {"overlap_of_the_atoms'_spins": 0.99, "shells_with_the_same_sign_of_a": "8 of 8", "same_strongest_shell": true, "mean_change_in_the_largest_principal_value_percent": 1}, "r²SCAN": {"overlap_of_the_atoms'_spins": 0.98, "shells_with_the_same_sign_of_a": "8 of 8", "same_strongest_shell": true, "mean_change_in_the_largest_principal_value_percent": 8}, "PBEsol": {"overlap_of_the_atoms'_spins": 0.95, "shells_with_the_same_sign_of_a": "8 of 8", "same_strongest_shell": true, "mean_change_in_the_largest_principal_value_percent": 7}}, "host_crystal": {"space_group": "Pc", "primitive_cell_Å": ["0.0000 5.0511 0.0000", "-0.0077 0.0000 5.0781", "5.2654 0.0000 -0.0080"], "supercell_matrix": [[-2, 1, -1], [1, -2, -1], [-1, -2, 1]], "nearest_image_Å": 12.5}, "run_times": ["a rough start in PBEsol or PBEsol+U, an HSE06 relaxation, and the couplings in HSE06 and then in the three other methods, in VASP (143 atoms): 8,820 s on 16 vCPUs (AMD EPYC)."]}